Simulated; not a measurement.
{"formula": "Ti3Ni4Bi2Sb2", "space_group": "I-42m", "property": "relaxed structure and formation energy", "method": {"name": "r²SCAN", "program": "dft", "known_error": "On compounds other than oxides and halides in our tests, it missed measured formation enthalpies by 0.06 eV per atom and volumes by 1.6% on average. Its competing phases and elements may have used one too. Put on one zero, their energies agreed within 0.13 meV per atom in nine of ten, but about one magnetic run in fifty ended in another state."}, "notes": ["A learned potential took the relaxation's first steps, and DFT finished it. No distortion of lower symmetry was looked for, except any that an order of spins or orbitals brings, so the crystal may be unstable against one.", "The values with spin–orbit coupling rest on a further run, with no atom moved. All the others leave it out. In our tests on four compounds of Pb, formation energies lay 0.12 eV per atom below measured enthalpies on average without the coupling, and 0.03 below with it.", "The hull is built from a list of measured and predicted phases of these elements, in the same method. Most of those were relaxed by a learned potential and then loosely by DFT, which in a few left the potential's cell as it was.", "In our tests the cohesive energies of 22 transition metals missed by 0.4 eV per atom on average, and a compound carries its elements' errors in proportion.", "Without spin–orbit coupling, which lowers free atoms of Tl, Pb, Bi and Po, the cohesive energy is too high.", "A label such as Ti1 counts that element's sites, in the structure's order.", "Our list of phases has no other structure of this formula, so none was compared."], "caution": "Some of these results are doubtful; see the notes after them.", "values": {"formation_energy_eV_per_atom": -0.479, "energy_above_hull_meV_per_atom": 0, "cohesive_energy_eV_per_atom": 4.33, "band_gap_eV": 0.61, "gap_is_direct": false, "least_direct_gap_eV": 0.94, "density_g_per_cm3": 8.29, "volume_Å3_per_atom": 18.93, "magnetic_order": "none", "formation_energy_with_spin_orbit_eV_per_atom": -0.456, "band_gap_with_spin_orbit_eV": 0.57, "least_direct_gap_with_spin_orbit_eV": 0.93, "dimensions_of_bonding": 3, "is_polar": false, "nearest_neighbours_Å": {"Ni–Sb": 2.5, "Ti–Ni": 2.51, "Ni–Bi": 2.63}, "neighbours": {"Ti1": "4 Ni at 2.53 Å, 4 Bi at 2.96 Å and 2 Sb at 3.12 Å", "Ti2": "4 Ni at 2.51 Å, 2 Bi at 2.96 Å and 4 Sb at 2.97 Å", "Ni": "2 Sb at 2.50 and 2.53 Å, 3 Ti (2 at 2.51 and 1 at 2.53 Å) and 2 Bi at 2.63 Å", "Bi": "4 Ni at 2.63 Å and 4 Ti at 2.96 Å", "Sb": "4 Ni (2 at 2.50 and 2 at 2.53 Å) and 5 Ti (4 at 2.97 and 1 at 3.12 Å)"}, "shortest_distances_of_other_pairs_Å": {"Ni–Ni": 3.94}, "lowest_mixture_of_other_formulas": [{"formula": "Ti3Ni4Sb4", "space_group": "I-42m", "share_of_atoms": 0.5, "formation_energy_eV_per_atom": -0.629, "structure_is_from": "OQMD"}, {"formula": "TiNi3", "space_group": "P6_3/mmc", "share_of_atoms": 0.242, "formation_energy_eV_per_atom": -0.465, "structure_is_from": "the Materials Project"}, {"formula": "TiBi2", "space_group": "I4/mcm", "share_of_atoms": 0.227, "formation_energy_eV_per_atom": -0.164, "structure_is_by_analogy": true}, {"formula": "Bi", "share_of_atoms": 0.03}], "energy_above_that_mixture_meV_per_atom": -15}, "structure": {"cell": {"a": 5.929, "c": 11.845}, "sites": [["Ti", "2a", 0, 0, 0], ["Ti", "4d", 0, 0.5, 0.25], ["Ni", "8i", 0.2351, 0.2351, 0.134], ["Bi", "4c", 0, 0.5, 0], ["Sb", "4e", 0, 0, 0.2635]], "relaxed_in": "r²SCAN", "before_relaxation": {"source": "a calculated one from the Open Quantum Materials Database", "space_group": "I-42m", "cell": {"a": 5.951, "c": 11.925}, "sites": [["Ti", "2a", 0, 0, 0], ["Ti", "4d", 0, 0.5, 0.25], ["Ni", "8i", 0.2354, 0.2354, 0.1341], ["Bi", "4c", 0, 0.5, 0], ["Sb", "4e", 0, 0, 0.263]]}}, "notes_on_the_results": {"notes": ["With a gap as narrow as this crystal's, r²SCAN can put the wrong valley lowest, as it does in Ge.", "The formation energy is relative to ω-Ti (lower in r²SCAN than its usual form), ferromagnetic fcc Ni, rhombohedral Bi and rhombohedral Sb.", "No moments survive from a start with parallel spins.", "The band gap is indirect, from the zone-boundary point k = (0.5, 0.5, 0) to a point near k = (0.08, 0, 1). The least direct gap lies at Γ. Here k is in the reciprocal axes of the conventional cell.", "Spin–orbit coupling changes the gap little, and narrows the direct gaps little on average, so the bands are taken not to be inverted by it.", "Without spin–orbit coupling, a narrow gap in r²SCAN of a compound of Sb, Te, Hg or Tl can be too wide as well as too narrow."]}, "run_times": {"relaxation_and_ground_state": ["The learned potential PET-OMat, first guess at the structure, which DFT may not use (11 atoms): 9 s on 4 vCPUs (AMD EPYC).", "r²SCAN single point, 4 runs (11 atoms): from 13 s (75 k-points) to 33 s (256 k-points) on 4 vCPUs (AMD EPYC), summing to 97 s.", "r²SCAN relaxation (11 atoms, 5×5×5 k-mesh, 4 steps): 29 s on 4 vCPUs (AMD EPYC).", "r²SCAN single point with band energies, 3 runs (11 atoms, 147 k-points): from 27 s (bands at 26 k-points) to 41 s (bands at 71 k-points) on 4 vCPUs (AMD EPYC), summing to 96 s.", "r²SCAN+SOC single point with band energies, 2 runs (11 atoms, 75 k-points): 21 s (bands at 10 k-points) and 25 s (with a search for the band edges over many further k-points) on 16 vCPUs (AMD EPYC).", "Together these used 28 vCPU-minutes."]}}